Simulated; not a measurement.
{"defect": "Ni in place of Si", "place": "2.1 Å into the Si₀.₇₅Ge₀.₂₅ from interface 1, the (001) interface of Si₀.₇₅Ge₀.₂₅ under Si", "stack": "Si₀.₇₅Ge₀.₂₅ on Si(001)", "series": ["an impurity on one Si site of Si₀.₇₅Ge₀.₂₅ (at atom Si102) in a stack of Si₀.₇₅Ge₀.₂₅ on Si(001), by its element"], "model": "The clean cell has 240 atoms and is 12.2 × 12.2 Å in the plane. It repeats 17 Å of Si₀.₇₅Ge₀.₂₅ and 16 Å of Si, with no vacuum. The cell is a coherent (001) superlattice of 17 Å of Si₀.₇₅Ge₀.₂₅ and 16 Å of Si, with Si's r²SCAN lattice constant in the plane (a = 5.444 Å). The Si₀.₇₅Ge₀.₂₅ is compressed by 0.9%. The alloy is quasi-random, with nearly its mean composition in each plane, and its band edges are those of a small cell that was chosen to match larger random ones'. It was built from the ideal lattices, and r²SCAN relaxed its atoms and, with the alloy ordered, its period.", "method": "Plane-wave PAW DFT in our DFT code, with waves that fade out about a cutoff of 510 eV and end at 561, the one k-point (¼, ¼, ¼) and 0.01 eV of Gaussian smearing. The meta-GGA r²SCAN and the screened hybrid HSE06 each relaxed all the atoms, at a fixed lattice. The learned potential PET-MAD, which knows no charge, relaxed 46 starts near this site and proposed 10 forms. Rough neutral single points, and then the relaxed states' orbitals, suggested which charges could be stable with the Fermi level between about -0.2 and 1.1 eV on HSE06's scale below. No charge past ±4 was tried, nor past ±2 in a cell that differs from the clean one only by an O atom or an added H. r²SCAN relaxed the likeliest forms, and some that were built by rule, with the charge +2, +1, 0, −1, −2, −3 or −4. In each charge that it held, it also relaxed any new form among the lowest two that another learned potential found from those forms and 32 or more distortions. That search had two rounds, whose starts and forms are counted together, repeats included. The second had more and other distortions, and handed up to twice as many forms to r²SCAN. HSE06 relaxed the lowest of them and further starts, with the charge +2, +1, 0, −1, −2 or −3. Each charge's lowest state was then solved again, in every functional, with a free spin and a search for lower electronic states. A charge counts only if it stays at the defect. Its periodic images are removed by this study's own solution of Komsa and Pasquarello's model, with a Gaussian charge and a fitted dipole between layers of calculated permittivity, lined up at the far atoms. As a check, HSE06 relaxed each state again in a cell of twice the area, without that search. A layer's band edges are calculated apart, in the same functional on a k-mesh, and lined up by the potential at its inner atoms. They are the bulk material's, and lack a thin layer's confinement, though a monolayer's are those of the lone sheet. A crystal's have r²SCAN's shift from spin–orbit coupling, which nothing else has, and a glass's lie in the tails of its bands. No energy has vibrations or temperature.", "known_errors": "Against 10 measured levels of dangling bonds at Si and SiC under SiO₂, HSE06 was 0.58 eV off on average (28% of the gap). That failed our check, as it did no better between like cases than predicting no change. On Si its +1/0 levels were on average 0.31 eV too low (28%), and its 0/−1 levels 0.13 eV too high (12%). On SiC those of a C adatom over a second-layer C, which may not be the measured centre, were 2.01 eV too high (62%). Against 46 measured levels of main-group defects in bulk crystals, placed in the middle of such stacks' channels, HSE06 gave a value for 43, and was 0.13 eV off on average (7% of the gap). That missed our marks, but beat predicting no change between like cases. Against 24 measured levels of transition metals placed likewise, HSE06 was 0.18 eV off on average (13% of the gap). That passed our check. Against 7 measured valence offsets of heterojunctions, HSE06 was 0.12 eV off on average (23% of their size). That missed our marks, but beat predicting no change between like cases. HSE06's isotropic hyperfine couplings were a median of 22% from 9 measured ones. That missed our marks, but beat predicting no change between like cases. This stack's HSE06 barrier for holes from Si₀.₇₅Ge₀.₂₅ into Si, as a mean over its interfaces, is 0.04 eV (21%) over the median of 4 laboratories' measurements. A 4×4 k-mesh moved r²SCAN's formation energies of seven defects by up to 0.03 eV (about 1%) in a stack on Si that is 12 Å wide, and a Si vacancy's by 0.18 eV (about 5%) in one of 11 Å. The search for forms had one round unless the method says two, and it can miss a lower one, above all in a glass. After one round, a harder search put some charge over 0.1 eV lower in r²SCAN in 18 of 70 random defects, by 0.55 eV on average (19% of those formation energies) and up to 1.3. After two, a third round did so in 8 of 50 others, by 0.47 eV on average (23% of those formation energies) and up to 1.0. A state with fewer than two unpaired electrons had our DFT code's light search for lower electronic states, and its standard one lowered none of 180 such states. In 139 defects, VASP's r²SCAN levels on the same structures differed by 0.02 eV on average (0.8% of the first layer's HSE06 gap).", "notes": ["At a level outside the gap of Si₀.₇₅Ge₀.₂₅, one of the two charges would in time give its carrier to those bands. It stays at the defect here, since this thin cell's gap is wider or its own atoms hold it."], "conventions": "Edges, levels and orbitals count from each functional's own valence edge of Si₀.₇₅Ge₀.₂₅, where that layer comes nearest to the defect. A formation energy has the Fermi level there, and exchanges atoms with fcc Ni and Si. A solid element has its r²SCAN structure, a dense k-mesh, and no spin unless it's Cr, Mn, Fe, Co or Ni. A hybrid's energy for a metal is a doubtful zero, as the program often warned there of an unstable state, and its search lowered Co and Ni by 0.1 to 0.3 eV an atom. Atoms keep their numbers in the clean stack. The near atoms' places count from the defect's centre, with z across the layers. Each is at its periodic image nearest that, so a bond may cross the cell's edge. An IAO charge is an atom's charge in our DFT code's intrinsic atomic orbitals. A distortion includes any shift of whole layers against each other, which so small a cell can exaggerate.", "the_site_in_the_clean_stack_in_HSE06": {"atoms": [{"atom": "Si102", "bonds_angstrom": ["Si 2.354", "Si 2.360", "Si 2.360", "Si 2.360"], "bond_angles_degrees": [107.9, 108.9, 109.3, 110.1, 110.3, 110.4], "iao_charge": 0.0}]}, "band_edges_eV": {"HSE06": {"Si₀.₇₅Ge₀.₂₅": {"valence": 0.0, "conduction": 0.91}, "Si": {"valence": -0.26, "conduction": 0.86}}, "HISS": {"Si₀.₇₅Ge₀.₂₅": {"valence": 0.0, "conduction": 1.17}, "Si": {"valence": -0.28, "conduction": 1.12}}, "TASK": {"Si₀.₇₅Ge₀.₂₅": {"valence": 0.0, "conduction": 0.83}, "Si": {"valence": -0.25, "conduction": 0.76}}, "r²SCAN": {"Si₀.₇₅Ge₀.₂₅": {"valence": 0.0, "conduction": 0.57}, "Si": {"valence": -0.24, "conduction": 0.52}}, "G₀W₀ from HSE06, in the bulk crystal, on HSE06's scale, with no like correction to the defect's levels": {"known_error": "G₀W₀'s edges aren't shown to be better than the hybrids'. It has no vertex terms or vibrations, its gap of Si is 1.41 eV, or 26% over the 1.12 measured at room temperature, and a start from r²SCAN made seven crystals' gaps 6 to 15% narrower.", "Si₀.₇₅Ge₀.₂₅": {"valence": -0.55, "conduction": 0.62}, "Si": {"valence": -0.81, "conduction": 0.6}}}, "lowest held charges as the Fermi level rises through the gap of Si₀.₇₅Ge₀.₂₅": {"HSE06": ["0", "−1", "−2"], "HISS": ["0", "−1", "−2"], "TASK": ["0", "−1", "−2"], "r²SCAN": ["0", "−1"]}, "charge_transition_levels": [{"charges": "+1/0", "eV": {"HSE06": -0.18, "HISS": -0.15, "TASK": -0.18, "r²SCAN": -0.16}, "against Si₀.₇₅Ge₀.₂₅": {"under the valence edge": ["HSE06", "HISS", "TASK", "r²SCAN"]}, "in_HSE06": {"both_charges_can_be_the_lowest": true, "mass_weighted_distortion_angstrom_root_u": 1.7, "from the edges of Si₀.₇₅Ge₀.₂₅, eV": {"over_valence": -0.18, "under_conduction": 1.1}, "from the edges of Si, eV": {"over_valence": 0.08, "under_conduction": 1.05}, "at the fixed atoms of charge +1": {"vertical_level_eV": -0.08, "relaxation_energy_eV": 0.1}, "eV in a cell of twice the area": -0.21}}, {"charges": "0/−1", "eV": {"HSE06": 0.41, "HISS": 0.49, "TASK": 0.3, "r²SCAN": 0.27}, "against Si₀.₇₅Ge₀.₂₅": {"in the gap": ["HSE06", "HISS", "TASK", "r²SCAN"]}, "in_HSE06": {"both_charges_can_be_the_lowest": true, "from the edges of Si₀.₇₅Ge₀.₂₅, eV": {"over_valence": 0.41, "under_conduction": 0.51}, "from the edges of Si, eV": {"over_valence": 0.67, "under_conduction": 0.46}, "at the fixed atoms of charge 0": {"vertical_level_eV": 0.57, "relaxation_energy_eV": 0.16}, "at the fixed atoms of charge −1": {"vertical_level_eV": 0.23, "relaxation_energy_eV": 0.17}, "eV in a cell of twice the area": 0.42}}, {"charges": "−1/−2", "eV": {"HSE06": 0.78, "HISS": 0.89, "TASK": 0.73, "r²SCAN": 0.63}, "against Si₀.₇₅Ge₀.₂₅": {"in the gap": ["HSE06", "HISS", "TASK"], "over the conduction edge": ["r²SCAN"]}, "in_HSE06": {"both_charges_can_be_the_lowest": true, "mass_weighted_distortion_angstrom_root_u": 1.7, "from the edges of Si₀.₇₅Ge₀.₂₅, eV": {"over_valence": 0.78, "under_conduction": 0.13}, "from the edges of Si, eV": {"over_valence": 1.05, "under_conduction": 0.08}, "at the fixed atoms of charge −1": {"vertical_level_eV": 0.9, "relaxation_energy_eV": 0.12}, "at the fixed atoms of charge −2": {"vertical_level_eV": 0.66, "relaxation_energy_eV": 0.13}, "eV in a cell of twice the area": 0.78}}], "U = E(q+1) + E(q−1) − 2E(q), in eV, by q": {"0": {"HSE06": 0.59, "HISS": 0.65, "TASK": 0.48, "r²SCAN": 0.43}, "−1": {"HSE06": 0.38, "HISS": 0.4, "TASK": 0.43, "r²SCAN": 0.37}}, "charge_states": [{"charge": "+1", "formation_energy_eV": {"HSE06": 2.0, "HISS": 2.47, "r²SCAN": 1.74}, "in_HSE06": {"net_spin_moment_mu_B": 1, "atoms": [{"atom": "Ni241", "bonds_angstrom": {"Si117": 2.263, "Si112": 2.269, "Si97": 2.276, "Si92": 2.276}, "bond_angles_degrees": [101.8, 103.8, 110.9, 111.2, 114.7, 114.7], "iao_charge": 0.37}], "new_bonds_angstrom": {"Si92–Ni241": 2.28, "Si97–Ni241": 2.28, "Si112–Ni241": 2.27, "Si117–Ni241": 2.26}, "largest_move_of_a_host_atom_angstrom": {"within 5 Å": 0.17, "beyond": 0.06}, "hirshfeld_spins": {"Ni241": 0.27, "Si112": 0.08, "Si97": 0.07, "Si92": 0.06}, "hyperfine_couplings_MHz": [{"atom": "Si112", "isotope": "Si-29", "isotropic": -38.1, "principal_values": [-61.2, -27.1, -26.1]}, {"atom": "Si97", "isotope": "Si-29", "isotropic": -28.8, "principal_values": [-47.4, -19.9, -19.0]}, {"atom": "Si92", "isotope": "Si-29", "isotropic": -19.5, "principal_values": [-35.8, -11.7, -11.1]}, {"atom": "Ni241", "isotope": "Ni-61", "isotropic": 20.5, "principal_values": [13.5, 18.0, 30.0]}], "localised_orbitals": [{"eV": -0.02, "spin": "down", "filling": 0.0, "share_on_the_near_atoms": 0.6, "largest_shares": {"Ni241": 0.2, "Si112": 0.07, "Si92": 0.06, "Si97": 0.06}}, {"eV": 0.22, "spin": "up", "filling": 0.0, "share_on_the_near_atoms": 0.66, "largest_shares": {"Ni241": 0.2, "Si92": 0.11, "Si97": 0.1, "Si107": 0.04}}, {"eV": 0.26, "spin": "up", "filling": 0.0, "share_on_the_near_atoms": 0.67, "largest_shares": {"Ni241": 0.2, "Si117": 0.12, "Si112": 0.1, "Si110": 0.04}}], "included_correction_for_periodic_images_eV": 0.03, "near_atoms_angstrom": {"Ni241": [-0.01, -0.07, -0.01], "Si112": [-0.56, 1.59, 1.44], "Si97": [1.72, 0.43, -1.4], "Si92": [-1.68, -0.7, -1.41], "Si117": [0.56, -1.74, 1.41], "Si110": [-1.22, 3.42, 0.03], "Si107": [3.55, 1.11, 0.0], "Si109": [-3.5, -1.31, 0.0], "Si82": [1.21, 2.29, -2.74], "Si90": [-2.43, 1.09, -2.74], "Si122": [1.23, 2.34, 2.77], "Ge106": [1.2, -3.64, 0.0], "Si130": [-2.41, 1.11, 2.81], "Si127": [2.43, -1.27, 2.76], "Si121": [-1.19, -2.5, 2.79], "Si87": [2.42, -1.33, -2.8], "Si81": [-1.19, -2.54, -2.8]}}, "change of HSE06's formation energy in a cell of twice the area, eV": 0.03, "higher_forms_without_the_electronic_search": {"r²SCAN": [{"eV_higher": 1.27, "net_spin_moment_mu_B": 1, "new_bonds_angstrom": {"Si97–Ni241": 2.25, "Si107–Ni241": 2.6, "Si112–Ni241": 2.26, "Si117–Ni241": 2.26, "Si122–Ni241": 2.71, "Si127–Ni241": 2.72}}]}}, {"charge": "0", "formation_energy_eV": {"HSE06": 1.82, "HISS": 2.32, "r²SCAN": 1.57}, "in_HSE06": {"net_spin_moment_mu_B": 0, "atoms": [{"atom": "Ni241", "bonds_angstrom": {"Si112": 2.241, "Si97": 2.249, "Si117": 2.252, "Si92": 2.256}, "bond_angles_degrees": [98.0, 99.1, 109.9, 111.4, 117.9, 120.7], "iao_charge": 0.37}], "new_bonds_angstrom": {"Si92–Ni241": 2.26, "Si97–Ni241": 2.25, "Si112–Ni241": 2.24, "Si117–Ni241": 2.25}, "largest_move_of_a_host_atom_angstrom": {"within 5 Å": 0.25, "beyond": 0.09}, "localised_orbitals": [{"eV": 0.66, "spin": "both", "filling": 0.0, "share_on_the_near_atoms": 0.69, "largest_shares": {"Ni241": 0.22, "Si92": 0.1, "Si97": 0.08, "Si117": 0.04}}, {"eV": 0.7, "spin": "both", "filling": 0.0, "share_on_the_near_atoms": 0.68, "largest_shares": {"Ni241": 0.22, "Si117": 0.1, "Si112": 0.08, "Si97": 0.04}}], "included_correction_for_periodic_images_eV": 0.0, "near_atoms_angstrom": {"Ni241": [0.0, 0.0, 0.0], "Si112": [-0.57, 1.54, 1.52], "Si97": [1.66, 0.38, -1.46], "Si117": [0.52, -1.67, 1.42], "Si92": [-1.59, -0.69, -1.44], "Si110": [-1.21, 3.37, 0.06], "Si107": [3.49, 1.09, -0.02], "Si109": [-3.44, -1.29, -0.02], "Ge106": [1.18, -3.59, 0.02], "Si82": [1.23, 2.28, -2.77], "Si90": [-2.42, 1.07, -2.75], "Si122": [1.22, 2.36, 2.8], "Si127": [2.42, -1.27, 2.77], "Si130": [-2.43, 1.13, 2.86], "Si121": [-1.19, -2.49, 2.8], "Si87": [2.44, -1.34, -2.84], "Si81": [-1.2, -2.55, -2.82]}}, "change of HSE06's formation energy in a cell of twice the area, eV": 0.0, "higher_forms_without_the_electronic_search": {"r²SCAN": [{"eV_higher": 1.33, "net_spin_moment_mu_B": 0, "new_bonds_angstrom": {"Si90–Ni241": 2.27, "Si92–Si97": 2.41, "Si92–Si117": 2.41, "Si92–Ni241": 2.18, "Si109–Ni241": 2.26, "Si112–Ni241": 2.37}, "broken_bonds_angstrom": {"Si90–Si92": 3.41, "Si92–Si109": 3.34}}]}}, {"charge": "−1", "formation_energy_eV": {"HSE06": 2.22, "HISS": 2.81, "r²SCAN": 1.84}, "in_HSE06": {"net_spin_moment_mu_B": 1, "atoms": [{"atom": "Ni241", "bonds_angstrom": {"Si97": 2.227, "Si112": 2.234, "Si117": 2.26, "Si92": 2.269}, "bond_angles_degrees": [102.6, 103.1, 106.0, 106.4, 108.3, 128.8], "iao_charge": 0.47}], "new_bonds_angstrom": {"Si92–Ni241": 2.27, "Si97–Ni241": 2.23, "Si112–Ni241": 2.23, "Si117–Ni241": 2.26}, "largest_move_of_a_host_atom_angstrom": {"within 5 Å": 0.23, "beyond": 0.08}, "hirshfeld_spins": {"Ni241": 0.56}, "hyperfine_couplings_MHz": [{"atom": "Si117", "isotope": "Si-29", "isotropic": -111.4, "principal_values": [-125.1, -105.6, -103.4]}, {"atom": "Si92", "isotope": "Si-29", "isotropic": -96.8, "principal_values": [-110.0, -91.4, -89.0]}, {"atom": "Ni241", "isotope": "Ni-61", "isotropic": 32.7, "principal_values": [-20.9, 19.7, 99.3]}, {"atom": "Si127", "isotope": "Si-29", "isotropic": -29.5, "principal_values": [-36.2, -26.9, -25.3]}], "localised_orbitals": [{"eV": 0.21, "spin": "up", "filling": 1.0, "share_on_the_near_atoms": 0.61, "largest_shares": {"Ni241": 0.14, "Si117": 0.1, "Si92": 0.09, "Si112": 0.04}}, {"eV": 0.99, "spin": "up", "filling": 0.0, "share_on_the_near_atoms": 0.67, "largest_shares": {"Ni241": 0.2, "Si97": 0.07, "Si92": 0.07, "Si117": 0.06}}, {"eV": 1.22, "spin": "down", "filling": 0.0, "share_on_the_near_atoms": 0.57, "largest_shares": {"Ni241": 0.21, "Si97": 0.05, "Si92": 0.05, "Si112": 0.04}}], "included_correction_for_periodic_images_eV": 0.04, "near_atoms_angstrom": {"Ni241": [0.09, 0.08, 0.0], "Si92": [-1.62, -0.6, -1.33], "Si117": [0.61, -1.68, 1.32], "Si112": [-0.71, 1.58, 1.45], "Si97": [1.77, 0.29, -1.44], "Si110": [-1.25, 3.44, 0.07], "Si82": [1.24, 2.21, -2.71], "Si107": [3.56, 1.07, -0.03], "Si109": [-3.5, -1.27, -0.02], "Si122": [1.16, 2.32, 2.73], "Si90": [-2.44, 1.08, -2.73], "Ge106": [1.21, -3.65, 0.02], "Si121": [-1.14, -2.46, 2.73], "Si81": [-1.19, -2.47, -2.73], "Si127": [2.43, -1.3, 2.75], "Si130": [-2.48, 1.16, 2.87], "Si87": [2.5, -1.38, -2.86]}}, "change of HSE06's formation energy in a cell of twice the area, eV": 0.01, "higher_forms_without_the_electronic_search": {"HSE06": [{"eV_higher": 0.06, "net_spin_moment_mu_B": 3, "new_bonds_angstrom": {"Si92–Ni241": 2.27, "Si97–Ni241": 2.27, "Si112–Ni241": 2.27, "Si117–Ni241": 2.26}}], "r²SCAN": [{"eV_higher": 0.05, "net_spin_moment_mu_B": 3, "new_bonds_angstrom": {"Si92–Ni241": 2.25, "Si97–Ni241": 2.25, "Si112–Ni241": 2.25, "Si117–Ni241": 2.24}}, {"eV_higher": 1.26, "net_spin_moment_mu_B": 1, "new_bonds_angstrom": {"Si92–Ni241": 2.27, "Si97–Ni241": 2.26, "Ge106–Ni241": 2.42, "Si112–Si117": 2.58, "Si117–Ni241": 2.16}, "broken_bonds_angstrom": {"Ge106–Si117": 3.01}}, {"eV_higher": 1.29, "net_spin_moment_mu_B": 1, "new_bonds_angstrom": {"Si92–Ni241": 2.28, "Si97–Ni241": 2.28, "Si110–Ni241": 2.36, "Si112–Si117": 2.6, "Si112–Ni241": 2.16}, "broken_bonds_angstrom": {"Si110–Si112": 2.93}}, {"eV_higher": 1.34, "net_spin_moment_mu_B": 1, "new_bonds_angstrom": {"Si92–Si97": 2.63, "Si92–Ni241": 2.16, "Si109–Ni241": 2.34, "Si112–Ni241": 2.27, "Si117–Ni241": 2.26}, "broken_bonds_angstrom": {"Si92–Si109": 2.89}}]}}, {"charge": "−2", "formation_energy_eV": {"HSE06": 3.01, "HISS": 3.7, "r²SCAN": 2.48}, "in_HSE06": {"net_spin_moment_mu_B": 2, "atoms": [{"atom": "Ni241", "bonds_angstrom": {"Si97": 2.244, "Si112": 2.248, "Si117": 2.254, "Si92": 2.264}, "bond_angles_degrees": [102.7, 105.3, 106.0, 107.8, 109.7, 123.5], "iao_charge": 0.57}], "new_bonds_angstrom": {"Si92–Ni241": 2.26, "Si97–Ni241": 2.24, "Si112–Ni241": 2.25, "Si117–Ni241": 2.25}, "largest_move_of_a_host_atom_angstrom": {"within 5 Å": 0.21, "beyond": 0.06}, "hirshfeld_spins": {"Ni241": 1.03}, "hyperfine_couplings_MHz": [{"atom": "Si117", "isotope": "Si-29", "isotropic": -91.9, "principal_values": [-100.3, -87.8, -87.5]}, {"atom": "Si92", "isotope": "Si-29", "isotropic": -83.5, "principal_values": [-92.2, -79.4, -79.0]}, {"atom": "Ni241", "isotope": "Ni-61", "isotropic": 18.2, "principal_values": [0.3, 17.8, 36.5]}, {"atom": "Si110", "isotope": "Si-29", "isotropic": -19.5, "principal_values": [-22.7, -18.4, -17.6]}], "localised_orbitals": [{"eV": 0.37, "spin": "up", "filling": 1.0, "share_on_the_near_atoms": 0.59, "largest_shares": {"Ni241": 0.14, "Si112": 0.1, "Si97": 0.09, "Si92": 0.04}}, {"eV": 0.48, "spin": "down", "filling": 1.0, "share_on_the_near_atoms": 0.64, "largest_shares": {"Ni241": 0.17, "Si112": 0.12, "Si97": 0.11, "Si87": 0.04}}, {"eV": 0.53, "spin": "up", "filling": 1.0, "share_on_the_near_atoms": 0.64, "largest_shares": {"Ni241": 0.14, "Si117": 0.11, "Si92": 0.1, "Si112": 0.04}}, {"eV": 0.63, "spin": "up", "filling": 1.0, "share_on_the_near_atoms": 0.63, "largest_shares": {"Ni241": 0.15, "Si97": 0.08, "Si117": 0.07, "Si92": 0.07}}], "included_correction_for_periodic_images_eV": 0.18, "near_atoms_angstrom": {"Ni241": [0.08, 0.06, 0.0], "Si92": [-1.64, -0.68, -1.28], "Si117": [0.55, -1.73, 1.29], "Si112": [-0.66, 1.64, 1.42], "Si97": [1.8, 0.37, -1.4], "Si110": [-1.24, 3.48, 0.08], "Si82": [1.27, 2.23, -2.71], "Si90": [-2.42, 1.04, -2.69], "Si107": [3.6, 1.1, -0.05], "Si109": [-3.54, -1.29, -0.04], "Si122": [1.17, 2.34, 2.73], "Si127": [2.38, -1.31, 2.71], "Ge106": [1.2, -3.68, 0.03], "Si121": [-1.15, -2.49, 2.74], "Si81": [-1.21, -2.49, -2.74], "Si130": [-2.44, 1.16, 2.83], "Si87": [2.48, -1.34, -2.82]}}, "change of HSE06's formation energy in a cell of twice the area, eV": 0.0, "higher_forms_without_the_electronic_search": {"HSE06": [{"eV_higher": 0.1, "net_spin_moment_mu_B": 0, "new_bonds_angstrom": {"Si92–Ni241": 2.21, "Si97–Ni241": 2.2, "Si112–Ni241": 2.21, "Si117–Ni241": 2.2}}], "r²SCAN": [{"eV_higher": 0.01, "net_spin_moment_mu_B": 0, "new_bonds_angstrom": {"Si92–Ni241": 2.2, "Si97–Ni241": 2.2, "Si112–Ni241": 2.21, "Si117–Ni241": 2.2}}]}}], "charges_tried_and_not_held": {"HSE06": {"+2": "a hole lay in the stack's own filled states, wholly or in part", "−3": "an electron lay in the stack's own empty states, wholly or in part"}, "r²SCAN": {"+2": "a hole lay in the stack's own filled states, wholly or in part", "−3": "an electron lay in the stack's own empty states, wholly or in part", "−4": "an electron lay in the stack's own empty states, wholly or in part"}}, "agreement_of_the_functionals": {"formation_energies_of_one_sign": "4 of 4"}, "run_times": ["r²SCAN relaxation in our DFT code (240 atoms): 38 s on 16 vCPUs (AMD EPYC).", "search of the defect's forms with the learned potential PET-MAD, 2 runs (240 atoms): 154 to 161 s each on 16 vCPUs (AMD EPYC, Intel Xeon).", "r²SCAN single point with a search for lower states in our DFT code (240 atoms): 121 s on 16 vCPUs (AMD EPYC).", "r²SCAN rough single points on the proposed forms in our DFT code, 4 runs (240 atoms): 50 to 202 s each on 16 vCPUs (AMD EPYC 9755, Intel Xeon 6975P-C).", "r²SCAN relaxation in our DFT code, 38 runs (240 atoms): 12 to 28 s each on one H100.", "relaxations with a learned potential, and not DFT, 8 runs (240 atoms): 4 to 11 s each on one shared H100.", "r²SCAN single point with a search for lower states in our DFT code, 4 runs (240 atoms): 15 to 24 s each on one H100.", "HSE06 relaxation in our DFT code, 2 runs (240 to 480 atoms): 15 to 34 s each on one H200.", "HSE06 single point with a search for lower states in our DFT code (240 atoms): 36 s on one H200.", "HSE06 relaxation in our DFT code, 12 runs (240 to 480 atoms): 21 to 100 s each on one H100.", "HSE06 single point with a search for lower states in our DFT code, 9 runs (240 atoms): 62 to 139 s each on one H100.", "HISS single point with a search for lower states in our DFT code, 4 runs (240 atoms): 91 to 138 s each on one H100.", "HISS single point with a search for lower states in our DFT code (240 atoms): 59 s on one H200.", "TASK single point with a search for lower states in our DFT code, 4 runs (240 atoms): 15 to 22 s each on one H100.", "TASK single point with a search for lower states in our DFT code (240 atoms): 140 s on 16 vCPUs (AMD EPYC)."]}